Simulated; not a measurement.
{"formula": "Sc4SnBiN", "space_group": "Cmcm", "property": "electric field gradients and quadrupole couplings", "method": {"name": "r²SCAN", "program": "dft", "known_error": "In our tests on 74 crystals, none a known magnet or with a U, 83 quadrupole couplings lay typically 10% from the measured ones, but small ones can be far off, and in four salts with nearly degenerate d orbitals Fe's Mössbauer splittings were mostly 1.6 to 3 times too large."}, "notes": ["The gradients are for atoms at rest. Vzz is the tensor's principal value of largest size. A coupling is the size of eQVzz/h, for the isotope's tabulated quadrupole moment Q (Stone, IAEA, INDC(NDS)-0833, 2021, and for Bi arXiv:2503.19488). A site's number counts its element's sites in the structure's order. The gradients are calculated with harder PAW data than usual, which can change the gradients at elements other than Bi by about a tenth.", "Spin–orbit coupling is left out, which can move the gradients at and beside Sn and Bi. In our tests it moved some heavy elements' by next to nothing, and Bi's in Bi₂Se₃ by over half.", "The gradients are those of the magnetic state, whose order, uneven filling of the orbitals or slight distortion can give a site a gradient or an asymmetry that the structure's symmetry forbids. Where it makes a site's atoms differ, the largest is given. An NQR line leaves out the hyperfine field of that order, which would split it."], "caution": "Some of these results are doubtful; see the notes after them.", "values": {"sites": {"Sc1": {"Vzz_1e21_V_per_m2": -3.92, "asymmetry": 0.48, "isotope": "45Sc", "quadrupole_coupling_size_MHz": 20.8, "highest_NQR_line_MHz": 4.36}, "Sc2": {"Vzz_1e21_V_per_m2": -3.22, "asymmetry": 0.6, "isotope": "45Sc", "quadrupole_coupling_size_MHz": 17.1, "highest_NQR_line_MHz": 3.53}, "Sc3": {"Vzz_1e21_V_per_m2": -8.55, "asymmetry": 0.38, "isotope": "45Sc", "quadrupole_coupling_size_MHz": 45.5, "highest_NQR_line_MHz": 9.61}, "Sn": {"Vzz_1e21_V_per_m2": -2.88, "asymmetry": 0.06}, "Bi": {"Vzz_1e21_V_per_m2": -5.34, "asymmetry": 0.26, "Vzz_axis": "along b (towards a neighbouring Sc)", "isotope": "209Bi", "quadrupole_coupling_size_MHz": 54.5, "highest_NQR_line_MHz": 9.03}, "N": {"Vzz_1e21_V_per_m2": 2.03, "asymmetry": 0.01, "isotope": "14N", "quadrupole_coupling_size_MHz": 1.0, "highest_NQR_line_MHz": 0.755}}}, "structure": {"cell": {"a": 6.194, "b": 15.12, "c": 6.197}, "sites": [["Sc", "4c", 0, 0.0941, 0.25], ["Sc", "4c", 0, 0.4017, 0.25], ["Sc", "8d", 0.25, 0.25, 0], ["Sn", "4c", 0, 0.8945, 0.25], ["Bi", "4c", 0, 0.6021, 0.25], ["N", "4c", 0, 0.2494, 0.25]], "relaxed_in": "r²SCAN", "starting_structure": "a calculated one from the Alexandria database"}, "ground_state": {"method": "r²SCAN", "program": "dft", "energy_above_hull_meV_per_atom": 36, "magnetic_order": "ferromagnetic"}, "notes_on_the_results": {"notes": ["By Löwdin's projections, Bi's p orbital along the axis of Vzz holds 1.36 electrons, and the two across it 1.33 each on average. These counts move charge from anions to cations, so they compare only between sites with like neighbours, and to about 0.03 electron. In our tests an imbalance of under 0.2 electron followed the gradient poorly.", "At Sc1, Sc2, Sc3, Sn and N, a coarser mesh of k-points may change the gradient by up to a quarter, or by 0.04 × 10²¹ V/m² where it is small.", "The remaining notes are on the crystal's structure and ground state.", "DFT often gives a metal weak moments that the real one lacks, so this one's may not be real."]}, "run_times": {"this_property": ["r²SCAN single point with electric field gradients, 2 runs (14 atoms, spin-polarised, 800 eV cutoff): 89 s (320 k-points) and 2.2 min (756 k-points) on 16 vCPUs (AMD EPYC).", "r²SCAN single point (14 atoms, 320 k-points, spin-polarised): 53 s on 16 vCPUs (AMD EPYC).", "Together these used 73 vCPU-minutes."]}}